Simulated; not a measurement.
{"formula": "Zr5Pb3Si", "space_group": "P6_3/mcm", "property": "Raman spectrum", "method": {"name": "harmonic modes at Γ, from force constants by perturbation theory in r²SCAN", "program": "The DFT code, with our own scripts for the modes and their symmetries", "known_error": "In our tests on 8 metals, half of 23 measured Raman lines were met within 2.1%, but three were 13 to 15% off."}, "notes": ["The lines' areas aren't calculated.", "The k-points can move a metal's low modes far: in our tests a denser mesh raised one by half in one metal, and made a large imaginary one real in another.", "The vibrations are calculated without spin–orbit coupling, which can shift them with such heavy atoms."], "caution": "Some of these results are doubtful; see the notes after them.", "values": {"lines_allowed_by_symmetry": 10, "strongest_line_cm-1": null, "strongest_line_percent_of_area": null, "strongest_line_efficiency_1e-9_per_cm_per_sr": null, "total_efficiency_1e-9_per_cm_per_sr": null, "lines": [{"frequency_cm-1": 75, "symmetry": "E1g", "kinetic_energy_and_motion": "Pb 82%, Zr 18%"}, {"frequency_cm-1": 78, "symmetry": "E2g", "kinetic_energy_and_motion": "Pb 74%, Zr 26%"}, {"frequency_cm-1": 102, "symmetry": "A1g", "kinetic_energy_and_motion": "Pb 90%"}, {"frequency_cm-1": 104, "symmetry": "E2g", "kinetic_energy_and_motion": "Pb 85%"}, {"frequency_cm-1": 145, "symmetry": "E1g", "kinetic_energy_and_motion": "Zr 97%"}, {"frequency_cm-1": 155, "symmetry": "E2g", "kinetic_energy_and_motion": "Zr 89%"}, {"frequency_cm-1": 164, "symmetry": "E2g", "kinetic_energy_and_motion": "Zr 84%, Pb 16%"}, {"frequency_cm-1": 172, "symmetry": "E1g", "kinetic_energy_and_motion": "Zr 85%, Pb 15%"}, {"frequency_cm-1": 174, "symmetry": "E2g", "kinetic_energy_and_motion": "Zr 87%"}, {"frequency_cm-1": 178, "symmetry": "A1g", "kinetic_energy_and_motion": "Zr 90%"}], "optical_modes_by_where_symmetry_allows_them": {"Raman": "2A1g + 3E1g + 5E2g", "infrared": "3A2u + 5E1u", "neither Raman nor infrared": "3A2g + B1g + 4B1u + 2B2g + 2B2u + 4E2u"}}, "structure": {"cell": {"a": 8.78, "c": 5.939}, "sites": [["Zr", "4d", "1/3", "2/3", 0], ["Zr", "6g", 0.2543, 0, 0.25], ["Pb", "6g", 0.6054, 0, 0.25], ["Si", "2b", 0, 0, 0]], "relaxed_in": "r²SCAN", "starting_structure": "a calculated one from the Materials Project"}, "ground_state": {"method": "r²SCAN", "program": "dft", "energy_above_hull_meV_per_atom": 0, "magnetic_order": "none"}, "notes_on_the_results": {"notes": ["In r²SCAN the crystal has no gap, so any laser would be in resonance.", "A separate calculation of its harmonic spectrum, by frozen waves, found no imaginary mode at its own wavevectors."]}, "run_times": {"this_property": ["r²SCAN DFPT Γ-point phonons with their ground state (18 atoms, 324 k-points): 64 min on 16 vCPUs (Intel Xeon)."]}}